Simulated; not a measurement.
{"formula": "YNb2Pd9", "space_group": "P4/mmm", "property": "magnetic ground state among collinear orders", "method": {"name": "r²SCAN", "program": "dft", "known_error": "On metals with no moment on V to Ni or in an f shell in our tests, it told rightly whether a magnet has a net moment or is an antiferromagnet in 4 of 7, gave moments to 7 of 18 that have no magnetic order, and made weak magnets' moments several times too large. Its competing phases and elements may have used any of our builds. Put on one zero, their energies agreed within 0.13 meV per atom in nine of ten, but about one magnetic run in fifty ended in another state."}, "notes": ["The moments are spins alone, and a site's is that within a sphere whose radius is about 0.4 of its atom's shortest bond.", "A label such as Pd2 counts that element's sites, in the structure's order.", "The polarisation is averaged over about 0.1 eV."], "caution": "Some of these results are doubtful; see the notes after them.", "structure": {"cell": {"a": 3.986, "c": 12.018}, "sites": [["Y", "1a", 0, 0, 0], ["Nb", "2g", 0, 0, 0.3342], ["Pd", "1c", 0.5, 0.5, 0], ["Pd", "2e", 0, 0.5, 0.5], ["Pd", "2h", 0.5, 0.5, 0.3395], ["Pd", "4i", 0, 0.5, 0.1788]], "relaxed_in": "r²SCAN", "starting_structure": "a calculated one from the Alexandria database"}, "values": {"magnetic_order": "ferromagnetic", "kind_of_order_is_decided_in_this_method": false, "net_moment_μB_per_formula_unit": 1.25, "magnetisation_T": 0.076, "site_moments_μB": {"Nb": 0.42, "Pd2": 0.04}, "spin_polarisation_at_fermi_level_percent": 80, "list_of_orders": [{"order": "parallel spins", "energy_meV_per_magnetic_atom": 0}, {"order": "spins opposed in all of the Nb–Nb pairs at 3.99 Å and all at 8.03 Å", "energy_meV_per_magnetic_atom": 3.0}, {"order": "spins opposed in none of the Nb–Nb pairs at 3.99 Å and all at 8.03 Å", "energy_meV_per_magnetic_atom": 3.5}, {"order": "spins opposed in all of the Nb–Nb pairs at 3.99 Å and none at 8.03 Å", "energy_meV_per_magnetic_atom": 3.5}]}, "ground_state": {"method": "r²SCAN", "program": "dft", "energy_above_hull_meV_per_atom": 62}, "notes_on_the_results": {"notes": ["By their coarse meshes of k-points, the list's energies can be several meV off.", "The magnetic order is undecided, since the lowest states are too close to rank with confidence. One of them has opposed spins and no net moment, and the values are for another. DFT often gives a metal weak moments that the real one lacks, so this one's may not be real.", "This is the lowest state found from 14 collinear starts. The list's distances and energies, per Nb, are from rougher runs with fewer k-points, on the structure relaxed from parallel spins. With the full k-points, and relaxed only where that promised a gain, the best other state lies 1.6 meV per Nb higher. The list leaves out further states, from +4.4 up."]}}